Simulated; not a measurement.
{"formula": "Y2Mg2Ru", "space_group": "I4/mmm", "property": "plasma frequency and Fermi velocity", "method": {"name": "r²SCAN", "program": "The DFT code and BoltzTraP2 26.3.1", "known_error": "In our tests on 28 metals, its plasma frequencies missed the measured ones by 13% in the median and were mostly too high, most of all in the magnets Fe and FeSn, at 1.7 and 2.6 times the measured."}, "notes": ["BoltzTraP2 interpolated the bands from 1223 irreducible k-points. The sums over the Fermi surface are at 300 K, without spin–orbit coupling. The plasma frequency is Drude's, unscreened. All electrons are taken to have one mean free path λ, which isn't calculated. Correlations that make electrons heavier are left out."], "structure": {"cell": {"a": 3.432, "c": 20.249}, "sites": [["Y", "4e", 0, 0, 0.4191], ["Mg", "4e", 0, 0, 0.2035], ["Ru", "2a", 0, 0, 0]], "relaxed_in": "r²SCAN", "starting_structure": "a calculated one from the Open Quantum Materials Database"}, "values": {"plasma_frequency_eV": 4.5, "rms_fermi_velocity_1e5_m_per_s": 6.32, "resistivity_times_mean_free_path_1e-16_ohm_m2": 16.1, "lowest_plasma_frequency_eV": 4.15, "highest_plasma_frequency_eV": 5.12, "resistivity_times_mean_free_path_along_best_axis_1e-16_ohm_m2": 11.5, "resistivity_times_mean_free_path_along_worst_axis_1e-16_ohm_m2": 20.1}, "ground_state": {"method": "r²SCAN", "program": "dft", "energy_above_hull_meV_per_atom": 0, "magnetic_order": "none"}, "notes_on_the_results": {"notes": ["The plasma frequency is 4.15 eV in the ab plane and 5.12 along c, with a root mean square of 4.50. On their own k-mesh, these sums have 0.46 states per eV and atom at the Fermi level.", "The resistivity times λ is 20.1 × 10⁻¹⁶ Ω m² in the ab plane and 11.5 along c, with a harmonic mean of 16.1."]}, "run_times": {"this_property": ["r²SCAN single point with band energies, 5 runs (5 atoms, 400 k-points): from 9 s (bands at 72 k-points) to 15 s (bands at 320 k-points) on 4 vCPUs (AMD EPYC), summing to 69 s.", "r²SCAN single point with band energies, 2 runs (5 atoms, 400 k-points): 9 s (bands at 456 k-points) and 13 s (bands at 1,223 k-points) on 16 vCPUs (AMD EPYC).", "BoltzTraP2, band interpolation and Boltzmann transport, 4 runs (5 atoms, 4 bands): from 7 s (72 irreducible k-points) to 16 s (1,223 irreducible k-points) on 4 vCPUs (Intel Xeon), summing to 43 s.", "Together these used 13 vCPU-minutes."]}}